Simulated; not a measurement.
{"series": "CH3NH2*, on the clean faces of conductors", "what_changes": "the face", "about": "These values are gathered from the members' own records, and the series may have further members that aren't given here. A pair of members is compared in the methods that have both. The methods disagree on it if two put it in opposite orders, each by more than any stated margin, and it's otherwise too close to tell if one is within that margin. Signs are counted likewise. A percentage is null where the mean size is within the margin. Agreement between methods doesn't show that they're right.", "quantities": [{"quantity": "the energy of CH3NH2(g) → CH3NH2*, in eV", "methods_and_checks": ["Plane-wave PAW DFT. rev-vdW-DF2 made the structures and vibrations, from starts that learned potentials proposed, and r²SCAN+rVV10, optB88-vdW and RPBE are single points on those structures. optB88-vdW is close kin to rev-vdW-DF2, so their agreement shows little, and RPBE has no dispersion, so it binds large fragments too weakly. A star marks what is adsorbed. Each fragment is alone in its cell on a clean face, where a film that grows is crowded and rough. Energies are electronic, with no zero-point energy unless they say so. Against 9 binding energies of H, O and small molecules on Ru, Rh and Ir, derived from measurements, the mean absolute error was 0.33 eV (29% of the mean size) in rev-vdW-DF2, 0.49 (43%) in r²SCAN+rVV10, 0.33 (29%) in optB88-vdW and 0.29 (25%) in RPBE. In rev-vdW-DF2, all of them were too strong. RPBE's error is mostly that of NH₃ and two alkanes, which it binds too weakly or not at all. In rev-vdW-DF2, 7 differences between them of over 0.2 eV (0.61 on average) were 25% off, and 100% had the right sign. So rev-vdW-DF2 missed our pass mark (0.2 eV and 25%, with differences under 50% off and 85% right in sign). Trends between faces are barely tested. No measured case had a halogen, a precursor or a large ligand, or was on Mo or a compound."], "members": [{"member": "Al₃Sc(111)", "rev-vdW-DF2": -1.16, "r²SCAN+rVV10": -1.24, "optB88-vdW": -1.19, "RPBE": -0.65}, {"member": "Al₃Ta(110)", "rev-vdW-DF2": -1.09, "r²SCAN+rVV10": -1.19, "optB88-vdW": -1.1, "RPBE": -0.61}, {"member": "Al₃Ti(110)", "rev-vdW-DF2": -1.04, "r²SCAN+rVV10": -1.14, "optB88-vdW": -1.06, "RPBE": -0.58}, {"member": "C49-TiSi₂(021)", "rev-vdW-DF2": -1.01, "r²SCAN+rVV10": -1.12, "optB88-vdW": -1.0, "RPBE": -0.52}, {"member": "C54-TiSi₂(111)", "rev-vdW-DF2": -0.86, "r²SCAN+rVV10": -0.93, "optB88-vdW": -0.87, "RPBE": -0.23}, {"member": "C54-TiSi₂(131)", "rev-vdW-DF2": -1.63, "r²SCAN+rVV10": -1.74, "optB88-vdW": -1.66, "RPBE": -1.05}, {"member": "Co(0001)", "rev-vdW-DF2": -1.07, "r²SCAN+rVV10": -1.17, "optB88-vdW": -1.09, "RPBE": -0.39}, {"member": "CoAl(110)", "rev-vdW-DF2": -1.11, "r²SCAN+rVV10": -1.29, "optB88-vdW": -1.1, "RPBE": -0.49}, {"member": "CoSi(100)", "rev-vdW-DF2": -1.45, "r²SCAN+rVV10": -1.61, "optB88-vdW": -1.45, "RPBE": -0.83}, {"member": "CoSi₂(110)", "rev-vdW-DF2": -1.21, "r²SCAN+rVV10": -1.33, "optB88-vdW": -1.24, "RPBE": -0.65}, {"member": "CoSi₂(111)", "rev-vdW-DF2": -1.16, "r²SCAN+rVV10": -1.38, "optB88-vdW": -1.15, "RPBE": -0.58}, {"member": "CsCl-type RuSi(110)", "rev-vdW-DF2": -1.17, "r²SCAN+rVV10": -1.28, "optB88-vdW": -1.16, "RPBE": -0.5}, {"member": "Cu(111)", "rev-vdW-DF2": -0.83, "r²SCAN+rVV10": -1.0, "optB88-vdW": -0.86, "RPBE": -0.2}, {"member": "D0₂₃-ZrAl₃(110)", "rev-vdW-DF2": -1.14, "r²SCAN+rVV10": -1.26, "optB88-vdW": -1.15, "RPBE": -0.68}, {"member": "HfN(100)", "rev-vdW-DF2": -1.21, "r²SCAN+rVV10": -1.34, "optB88-vdW": -1.28, "RPBE": -0.56}, {"member": "HfSi(210)", "rev-vdW-DF2": -1.49, "r²SCAN+rVV10": -1.61, "optB88-vdW": -1.52, "RPBE": -0.91}, {"member": "Ir(111)", "rev-vdW-DF2": -1.53, "r²SCAN+rVV10": -1.73, "optB88-vdW": -1.52, "RPBE": -0.75}, {"member": "IrAl(110)", "rev-vdW-DF2": -1.14, "r²SCAN+rVV10": -1.32, "optB88-vdW": -1.11, "RPBE": -0.51}, {"member": "IrSi(011)", "rev-vdW-DF2": -1.57, "r²SCAN+rVV10": -1.82, "optB88-vdW": -1.53, "RPBE": -0.93}, {"member": "MnP-type RhSi(011)", "rev-vdW-DF2": -1.45, "r²SCAN+rVV10": -1.62, "optB88-vdW": -1.45, "RPBE": -0.82}, {"member": "Mo(110)", "rev-vdW-DF2": -1.28, "r²SCAN+rVV10": -1.39, "optB88-vdW": -1.3, "RPBE": -0.66}, {"member": "Mo(111)", "rev-vdW-DF2": -1.26, "r²SCAN+rVV10": -1.38, "optB88-vdW": -1.28, "RPBE": -0.72}, {"member": "Mo(321)", "rev-vdW-DF2": -1.36, "r²SCAN+rVV10": -1.49, "optB88-vdW": -1.39, "RPBE": -0.78}, {"member": "Mo₃Si(110)", "rev-vdW-DF2": -1.29, "r²SCAN+rVV10": -1.37, "optB88-vdW": -1.3, "RPBE": -0.62}, {"member": "Mo₅Si₃(110)", "rev-vdW-DF2": -1.09, "r²SCAN+rVV10": -1.17, "optB88-vdW": -1.11, "RPBE": -0.41}, {"member": "NbSi₂(10-12)", "note": "It moves an atom of the slab by 0.86 Å, so it doesn't simply lie on the face as that was cut.", "rev-vdW-DF2": -1.05, "r²SCAN+rVV10": -1.27, "optB88-vdW": -1.07, "RPBE": -0.42}, {"member": "Ni(111)", "rev-vdW-DF2": -1.15, "r²SCAN+rVV10": -1.24, "optB88-vdW": -1.18, "RPBE": -0.46}, {"member": "NiAl(100)", "rev-vdW-DF2": -1.48, "r²SCAN+rVV10": -1.6, "optB88-vdW": -1.49, "RPBE": -0.94}, {"member": "NiAl(110)", "rev-vdW-DF2": -1.08, "r²SCAN+rVV10": -1.19, "optB88-vdW": -1.11, "RPBE": -0.52}, {"member": "NiSi(010)", "rev-vdW-DF2": -1.43, "r²SCAN+rVV10": -1.64, "optB88-vdW": -1.41, "RPBE": -0.75}, {"member": "NiSi(111)", "rev-vdW-DF2": -1.47, "r²SCAN+rVV10": -1.7, "optB88-vdW": -1.45, "RPBE": -0.86}, {"member": "NiSi₂(111)", "rev-vdW-DF2": -1.08, "r²SCAN+rVV10": -1.26, "optB88-vdW": -1.07, "RPBE": -0.5}, {"member": "Ni₂Al₃(10-11)", "rev-vdW-DF2": -1.31, "r²SCAN+rVV10": -1.41, "optB88-vdW": -1.32, "RPBE": -0.81}, {"member": "Pt(111)", "rev-vdW-DF2": -1.44, "r²SCAN+rVV10": -1.64, "optB88-vdW": -1.43, "RPBE": -0.65}, {"member": "PtSi(011)", "rev-vdW-DF2": -1.51, "r²SCAN+rVV10": -1.76, "optB88-vdW": -1.5, "RPBE": -0.9}, {"member": "Rh(111)", "rev-vdW-DF2": -1.34, "r²SCAN+rVV10": -1.5, "optB88-vdW": -1.36, "RPBE": -0.59}, {"member": "RhAl(110)", "rev-vdW-DF2": -1.07, "r²SCAN+rVV10": -1.15, "optB88-vdW": -1.11, "RPBE": -0.49}, {"member": "Ru(0001)", "rev-vdW-DF2": -1.38, "r²SCAN+rVV10": -1.52, "optB88-vdW": -1.38, "RPBE": -0.63}, {"member": "Ru(10-11)", "rev-vdW-DF2": -1.42, "r²SCAN+rVV10": -1.56, "optB88-vdW": -1.44, "RPBE": -0.74}, {"member": "Ru(10-15)", "rev-vdW-DF2": -1.55, "r²SCAN+rVV10": -1.72, "optB88-vdW": -1.56, "RPBE": -0.87}, {"member": "RuAl(100)", "note": "It had the program's warning on its electronic state: density in vacuum.", "rev-vdW-DF2": -1.12, "r²SCAN+rVV10": -1.2, "optB88-vdW": -1.14, "RPBE": -0.62}, {"member": "RuAl(110)", "rev-vdW-DF2": -1.24, "r²SCAN+rVV10": -1.36, "optB88-vdW": -1.24, "RPBE": -0.63}, {"member": "ScSi(010)", "rev-vdW-DF2": -1.17, "r²SCAN+rVV10": -1.23, "optB88-vdW": -1.21, "RPBE": -0.66}, {"member": "TaSi₂(10-12)", "rev-vdW-DF2": -1.04, "r²SCAN+rVV10": -1.13, "optB88-vdW": -1.04, "RPBE": -0.43}, {"member": "TiN(100)", "rev-vdW-DF2": -1.02, "r²SCAN+rVV10": -1.11, "optB88-vdW": -1.08, "RPBE": -0.36}, {"member": "TiSi(210)", "rev-vdW-DF2": -1.38, "r²SCAN+rVV10": -1.47, "optB88-vdW": -1.41, "RPBE": -0.79}, {"member": "Ti₅Si₃(0001)", "note": "It has no spin in r²SCAN+rVV10, which would make the slab a stronger magnet. Its energy includes rev-vdW-DF2's change with spin less the clean slab's, of -0.01 eV. It had the program's warning on its electronic state: unconfirmed state.", "rev-vdW-DF2": -1.42, "r²SCAN+rVV10": -1.53, "optB88-vdW": -1.44, "RPBE": -0.85}, {"member": "W(110)", "rev-vdW-DF2": -1.39, "r²SCAN+rVV10": -1.53, "optB88-vdW": -1.4, "RPBE": -0.76}, {"member": "ZrSi₂(021)", "rev-vdW-DF2": -1.07, "r²SCAN+rVV10": -1.13, "optB88-vdW": -1.1, "RPBE": -0.45}, {"member": "hexagonal MoSi₂(10-11)", "rev-vdW-DF2": -1.29, "r²SCAN+rVV10": -1.44, "optB88-vdW": -1.27, "RPBE": -0.64}, {"member": "tetragonal MoSi₂(110)", "rev-vdW-DF2": -1.37, "r²SCAN+rVV10": -1.43, "optB88-vdW": -1.38, "RPBE": -0.69}, {"member": "tetragonal MoSi₂(112)", "rev-vdW-DF2": -1.25, "r²SCAN+rVV10": -1.41, "optB88-vdW": -1.24, "RPBE": -0.73}, {"member": "tetragonal WSi₂(112)", "rev-vdW-DF2": -1.28, "r²SCAN+rVV10": -1.46, "optB88-vdW": -1.27, "RPBE": -0.75}, {"member": "β-Mo₂N(001)", "rev-vdW-DF2": -1.48, "r²SCAN+rVV10": -1.57, "optB88-vdW": -1.51, "RPBE": -0.74}, {"member": "δ-Ni₂Si(100)", "rev-vdW-DF2": -1.43, "r²SCAN+rVV10": -1.59, "optB88-vdW": -1.44, "RPBE": -0.86}, {"member": "ε-TaN(10-11)", "rev-vdW-DF2": -1.88, "r²SCAN+rVV10": -2.04, "optB88-vdW": -1.93, "RPBE": -1.25}, {"member": "η₂-CuAl(001)", "rev-vdW-DF2": -1.35, "r²SCAN+rVV10": -1.47, "optB88-vdW": -1.38, "RPBE": -0.79}, {"member": "θ-CuAl₂(001)", "rev-vdW-DF2": -1.12, "r²SCAN+rVV10": -1.23, "optB88-vdW": -1.14, "RPBE": -0.64}, {"member": "θ-CuAl₂(101)", "rev-vdW-DF2": -1.06, "r²SCAN+rVV10": -1.23, "optB88-vdW": -1.06, "RPBE": -0.56}], "agreement": {"margin": 0.05, "all methods but RPBE": {"on_each_member's_sign": {"agree": 59, "disagree": 0}, "on_each_pair's_order": {"agree": 1292, "disagree": 12, "too_close_to_tell": 407}}, "all methods": {"on_each_member's_sign": {"agree": 59, "disagree": 0}, "on_each_pair's_order": {"agree": 1131, "disagree": 99, "too_close_to_tell": 481}}, "r²SCAN+rVV10 against rev-vdW-DF2": {"on_each_member's_sign": {"agree": 59, "disagree": 0}, "on_each_pair's_order": {"agree": 1352, "disagree": 3, "too_close_to_tell": 356}, "mean_difference": -0.134, "mean_absolute_difference_as_percent_of_the_mean_size": 10.6, "mean_absolute_difference_in_changes_between_members_as_percent_of_their_mean_size": 24.2}, "optB88-vdW against rev-vdW-DF2": {"on_each_member's_sign": {"agree": 59, "disagree": 0}, "on_each_pair's_order": {"agree": 1367, "disagree": 0, "too_close_to_tell": 344}, "mean_difference": -0.012, "mean_absolute_difference_as_percent_of_the_mean_size": 1.6, "mean_absolute_difference_in_changes_between_members_as_percent_of_their_mean_size": 10.5}, "RPBE against rev-vdW-DF2": {"on_each_member's_sign": {"agree": 59, "disagree": 0}, "on_each_pair's_order": {"agree": 1211, "disagree": 49, "too_close_to_tell": 451}, "mean_difference": 0.606, "mean_absolute_difference_as_percent_of_the_mean_size": 47.9, "mean_absolute_difference_in_changes_between_members_as_percent_of_their_mean_size": 39.3}}}]}